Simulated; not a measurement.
{"formula": "GeAs2", "space_group": "Pbam", "property": "Seebeck coefficient against doping and temperature", "of": {"carriers": "electrons"}, "method": {"name": "Boltzmann equation at a constant relaxation time, on HSE06's bands with spin–orbit coupling, as our own script fitted them to its levels and r²SCAN's", "program": "The DFT code and BoltzTraP2 26.3.1", "known_error": "In our tests on 16 doped crystals with gaps under 1 eV in r²SCAN, it missed 66 measured coefficients by 20 μV/K in the median, and nine in ten by under 70. Our checks add no k-points between the lines that a note describes, so a value can occasionally be off by several times what they show, above all where many bands cross near an edge, as in a supercell."}, "notes": ["Each mass is that of one parabolic band with as many electrons and the same conductivity or Seebeck coefficient.", "The values without an axis are for grains of all orientations side by side.", "While one sign of carrier conducts, the coefficient depends on how the relaxation time changes with energy, and not on its length. The second set of values has scattering in proportion to the density of states, which in doped crystals missed measurements by more, nearly always falling short, and sometimes had the wrong sign.", "Doping only moves the Fermi level in the static crystal's bands, which is crude at 10²¹ per cm³. Phonon drag and polarons are left out, and whether the crystal can be so doped or so heated isn't calculated."], "caution": "The crystal's structure or ground state is in some doubt; see the notes after the results.", "structure": {"cell": {"a": 10.318, "b": 14.992, "c": 3.724}, "sites": [["Ge", "4g", 0.0835, 0.141, 0], ["Ge", "4h", 0.1993, 0.7672, 0.5], ["As", "4g", 0.1528, 0.2957, 0], ["As", "4g", 0.226, 0.5423, 0], ["As", "4h", 0.0576, 0.8985, 0.5], ["As", "4h", 0.1029, 0.6132, 0.5]], "relaxed_in": "r²SCAN+rVV10", "starting_structure": "a calculated one from the Materials Project"}, "values": {"net_doping_per_cm3": [1e+18, 1e+19, 1e+20, 1e+21], "seebeck_coefficient_microvolt_per_K": {"300 K": [-374, -201, -103, -43], "600 K": [-535, -344, -187, -83], "900 K": [-630, -436, -255, -117]}, "seebeck_coefficient_with_scattering_by_density_of_states_microvolt_per_K": {"300 K": [-289, -109, -20, 6], "600 K": [-405, -213, -64, -2], "900 K": [-491, -296, -120, -24]}, "seebeck_coefficient_by_axis_microvolt_per_K": {"a": {"300 K": [-345, -169, -87, -42], "600 K": [-498, -308, -164, -89], "900 K": [-603, -411, -238, -124]}, "b": {"300 K": [-382, -211, -112, -40], "600 K": [-549, -357, -195, -73], "900 K": [-634, -438, -254, -101]}, "c": {"300 K": [-381, -207, -103, -44], "600 K": [-540, -348, -189, -86], "900 K": [-635, -440, -258, -122]}}, "conductivity_over_relaxation_time_1e18_per_ohm_m_s": {"300 K": [0.14, 1.3, 10, 60], "600 K": [0.1, 1.0, 8.9, 55], "900 K": [0.08, 0.79, 7.3, 51]}, "conductivity_over_relaxation_time_by_axis_1e18_per_ohm_m_s": {"a": {"300 K": [0.083, 0.72, 4.1, 18], "600 K": [0.048, 0.46, 3.4, 18], "900 K": [0.032, 0.31, 2.7, 17]}, "b": {"300 K": [0.084, 0.8, 7.4, 47], "600 K": [0.071, 0.7, 6.4, 41], "900 K": [0.056, 0.56, 5.2, 36]}, "c": {"300 K": [0.24, 2.3, 20, 110], "600 K": [0.19, 1.9, 17, 110], "900 K": [0.15, 1.5, 14, 99]}}, "undoped_seebeck_coefficient_microvolt_per_K": {"600 K": -537, "900 K": -360}, "undoped_seebeck_coefficient_with_scattering_by_density_of_states_microvolt_per_K": {"600 K": -913, "900 K": -559}, "undoped_seebeck_coefficient_by_axis_microvolt_per_K": {"a": {"600 K": 62, "900 K": 66}, "b": {"600 K": -492, "900 K": -315}, "c": {"600 K": -809, "900 K": -531}}, "undoped_conductivity_over_relaxation_time_1e18_per_ohm_m_s": {"600 K": 4e-05, "900 K": 0.0045}, "undoped_conductivity_over_relaxation_time_by_axis_1e18_per_ohm_m_s": {"a": {"600 K": 2.8e-05, "900 K": 0.0027}, "b": {"600 K": 2.8e-05, "900 K": 0.0033}, "c": {"600 K": 6.5e-05, "900 K": 0.0075}}, "undoped_carriers_of_each_sign_per_cm3": {"600 K": 280000000000000.0, "900 K": 4e+16}, "fermi_level_above_the_conduction_band_bottom_eV": {"300 K": [-0.04, 0.03, 0.14, 0.33], "600 K": [-0.16, -0.04, 0.1, 0.31], "900 K": [-0.33, -0.15, 0.04, 0.29]}, "conductivity_mass_in_electron_masses": {"300 K": [0.21, 0.22, 0.27, 0.47], "600 K": [0.27, 0.28, 0.32, 0.51], "900 K": [0.35, 0.36, 0.39, 0.56]}, "seebeck_mass_in_electron_masses": {"300 K": [0.39, 0.45, 0.8, 1.4], "600 K": [0.69, 0.72, 0.93, 1.5], "900 K": [0.97, 0.99, 1.1, 1.5]}, "highest_power_factor_over_relaxation_time_1e10_W_per_m_K2_s": {"300 K": 12, "600 K": 40, "900 K": 71}, "doping_at_that_power_factor_per_cm3": {"300 K": 5e+20, "600 K": 5e+20, "900 K": 7e+20}, "seebeck_coefficient_at_that_power_factor_microvolt_per_K": {"300 K": -57, "600 K": -108, "900 K": -135}, "with_a_coefficient_of_at_least_100_microvolt_per_K": {"highest_power_factor_over_relaxation_time_1e10_W_per_m_K2_s": {"300 K": 11}, "doping_at_that_power_factor_per_cm3": {"300 K": 1e+20}, "seebeck_coefficient_at_that_power_factor_microvolt_per_K": {"300 K": -100}}, "gap_of_these_bands_eV": 1.24}, "ground_state": {"method": "r²SCAN+rVV10", "program": "dft", "energy_above_hull_meV_per_atom": 0, "magnetic_order": "none"}, "notes_on_the_results": {"notes": ["The bands are r²SCAN's, corrected by a fit to HSE06's own levels at 36 k-points. Near the edges the fit misses a point that is left out of it by about 4 meV, on average.", "The bands have a gap of 1.24 eV, against a gap of 0.96 eV in r²SCAN with spin–orbit coupling.", "The sums count the calculated bands' states within 1.2 eV of the band edges, with BoltzTraP2's limit on the Fermi function's argument (fd._FD_XMAX) set to 60. For the second set, our script finds the mean squared velocity at each energy in bins of 0.005 meV, on up to eight randomly shifted k-meshes.", "BoltzTraP2 interpolated the bands from 1,185 k-points that symmetry leaves distinct, and misses further points near the edges by about 1 meV. The crystal's lattice planes lie up to 15.0 Å apart, so each k-point near a band edge was put on a line of 16 across the zone, at right angles to those planes. As a check, the sums were repeated with lines of half as many, and with a Fourier series that is smoother from one line to the next, each time with other random shifts. That changes the given tables of Seebeck coefficients and conductivities by 3% or less, with a coefficient's size taken as at least 86 μV/K and at most 500.", "The undoped values hang on the gap, and the coefficient above all on the assumption that electrons and holes have the same relaxation time. At 600 and 900 K they hold only for a perfect crystal, since a real one's defects can outnumber so few carriers. At 300 K so few carriers cross the gap that they aren't given.", "The highest power factor is sought among the dopings of 10¹⁷ to 10²¹ per cm³ that give the coefficient the carriers' own sign, and leave the Fermi level within 0.5 eV of the gap. At 300 K its coefficient is under 100 μV/K in size, so the carriers' own conduction of heat would leave a poor thermoelectric.", "The remaining notes are on the crystal's structure and ground state.", "At its size, the gap in r²SCAN+rVV10 is typically 20 to 40% too narrow, by our tests, and can be under half the real one."]}, "run_times": {"this_property": ["r²SCAN single point (24 atoms, 20 k-points): 20 s on 4 vCPUs (AMD EPYC).", "r²SCAN single point (24 atoms, 72 k-points): 12 s on 16 vCPUs (AMD EPYC).", "r²SCAN single point with band energies, 2 runs (24 atoms, 20 k-points): 14 s (bands at 15 k-points) and 22 s (bands at 43 k-points) on 16 vCPUs (AMD EPYC).", "r²SCAN single point with band energies, 2 runs (24 atoms, 20 k-points, bands at 7 k-points): 23 to 24 s each on 4 vCPUs (AMD EPYC).", "r²SCAN+SOC single point with band energies, 14 runs (24 atoms, 20 k-points): from 22 s (bands at 6 k-points) to 2.2 min (bands at 39 k-points) on 16 vCPUs, summing to 22 min.", "Gaussian-process model of a hybrid's correction to the bands, 3 runs: 2 to 3 s each on 4 vCPUs (AMD EPYC), summing to 7 s.", "HSE06+SOC single point with band energies, 5 runs (24 atoms, 10 k-points, bands at 6 k-points, light settings): 13 to 19 min each on 8 vCPUs (Intel Xeon), summing to 82 min.", "r²SCAN+SOC single point with band energies, 18 runs (24 atoms, 20 k-points): from 60 s to 5.4 min (both of those: bands at 44 k-points) on 16 vCPUs (Intel Xeon), summing to 51 min.", "BoltzTraP2, band interpolation and Boltzmann transport, 3 runs (24 atoms, 18 bands): from 17 s (1,185 irreducible k-points) to 19 s (770 irreducible k-points) on 4 vCPUs (AMD EPYC), summing to 53 s.", "Together these used 31 vCPU-hours."]}}